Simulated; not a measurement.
{"formula": "K3LaEr2Se6", "space_group": "C2/m", "property": "band gap", "method": {"name": "HSE06, without phonons or spin–orbit coupling", "program": "our DFT code", "known_error": "In our tests on six semiconductors with 4f electrons in the core, HSE06's gap was narrower than the measured one, mostly an edge of absorption, by 0.35 eV on average and by up to 0.6."}, "notes": ["HSE06's band edges were sought on its k-mesh, at points where the ground state's bands lie at or near their edges, and where its own levels pointed to a narrower gap. So a place that symmetry doesn't fix is usually taken from those bands, and is only rough.", "Real 4f levels can lie within the gap, and absorb light below it.", "Coordinates of k are in the reciprocal axes of the conventional cell.", "The remaining notes are on the crystal's structure and ground state.", "Er is calculated as trivalent, with its 4f electrons held in the core, so their moment and levels are left out. Its PAW file is pslibrary's, regenerated with an added f projector that was set by agreement with VASP."], "values": {"band_gap_eV": 2.83, "gap_type": "indirect", "valence_top_at": "Γ", "conduction_bottom_at": "zone-boundary point k = (0, 1, 0)", "least_direct_gap_eV": 3.27, "least_direct_gap_at": "near k = (0, 0.85, 0)"}, "structure": {"cell": {"a": 7.318, "b": 12.681, "c": 7.937, "beta": 107.96}, "sites": [["K", "2a", 0, 0, 0], ["K", "4g", 0, 0.3363, 0], ["La", "2d", 0, 0.5, 0.5], ["Er", "4h", 0, 0.167, 0.5], ["Se", "4i", 0.2216, 0, 0.7082], ["Se", "8j", 0.2437, 0.3261, 0.709]], "relaxed_in": "r²SCAN+rVV10", "starting_structure": "a calculated one from the Alexandria database"}, "ground_state": {"method": "r²SCAN+rVV10", "program": "our DFT code", "energy_above_hull_meV_per_atom": 9, "band_gap_eV": 2.39, "magnetic_order_without_4f_moments": "none"}, "run_times": {"this_property": ["Our DFT code, HSE06 single point with band energies (12 atoms, 30 k-points, bands at 6 k-points): 2.1 min on 16 vCPUs (AMD EPYC)."]}}